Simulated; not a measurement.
{"series": "A molecule breaks one of a surface atom's bonds (the etchant: HF; the surface: Si₀.₅Ge₀.₅(100), with OH on each dimer's Si and H on its Ge, on alternate sides of the row; the site: 4; the bond: to *Ge (a back bond); the atom's end groups: (OH); the atom's bonds to the solid: 3)", "what_changes": "the proton's relay", "about": "These values are gathered from the members' own records, and the series may have further members that aren't given here. A pair of members is compared in the methods that have both. The methods disagree on it if two put it in opposite orders, each by more than any stated margin, and it's otherwise too close to tell if one is within that margin. Signs are counted likewise. A percentage is null where the mean size is within the margin. Agreement between methods doesn't show that they're right.", "quantities": [{"quantity": "the barrier from the lowest earlier minimum on the surface to the saddle, in eV", "methods_and_checks": [{"for": ["HF", "none"], "about": "Plane-wave PAW DFT on slabs in VASP 6.6.1, with no zero-point terms. A learned potential proposed the structures, r²SCAN+rVV10 converged them, and any other method is a single point on those. Where 17 saddles from the same search were set against experiments, mostly for small molecules on silicon and metals, r²SCAN+rVV10's energy from the gas was off by 0.38 eV on average (70% of their mean size), and too low in 16. Against seven measured activation energies of eliminations from silanes, halodisilanes and germanes in the gas, r²SCAN+rVV10 with zero-point terms was off by 0.18 eV on average (8%), and missed our mark on the changes between like reactions (0.28 eV off, or about 100% of their mean size). On those molecules ωB97M-V (7%) and CCSD(T) (5%) met our marks. The highest step of one atom's removal didn't predict the measured activation energies of eight whole etches of Si and SiO₂, and missed our mark. Three of those, all by halogens or their atoms, had a stage for which no path to a stable product was found, and the other five were off by 0.8 eV on average (about 80%). These checks, and any counts of repeated searches, are from calculations in our DFT code, another code. The quickest 26 of 28 steps that were searched afresh in both codes had the same sort of outcome, though in one a search found only a part of the path. Their r²SCAN+rVV10 barriers and other energies differed by a mean 0.018 eV (under 2%), and by at most 0.05 eV but for two reaction energies (0.13 and 0.28 eV), whose searches probably found different products. The other 2 weren't compared. RPBE has no dispersion term, so can put a state that dispersion binds, as it does a large adsorbed molecule, far too high. The methods' agreement is therefore also counted without it. A value “on a cluster” is a hybrid's on the slab, corrected to the named method on a cluster that is cut from it, and so isn't independent of that hybrid's."}, {"for": ["H₂O"], "about": "Plane-wave PAW DFT on slabs in VASP 6.6.1, with no zero-point terms. A learned potential proposed the structures, r²SCAN+rVV10 converged them, and any other method is a single point on those. Where 17 saddles from the same search were set against experiments, mostly for small molecules on silicon and metals, r²SCAN+rVV10's energy from the gas was off by 0.38 eV on average (70% of their mean size), and too low in 16. Against seven measured activation energies of eliminations from silanes, halodisilanes and germanes in the gas, r²SCAN+rVV10 with zero-point terms was off by 0.18 eV on average (8%), and missed our mark on the changes between like reactions (0.28 eV off, or about 100% of their mean size). On those molecules ωB97M-V (7%) and CCSD(T) (5%) met our marks. The highest step of one atom's removal didn't predict the measured activation energies of eight whole etches of Si and SiO₂, and missed our mark. Three of those, all by halogens or their atoms, had a stage for which no path to a stable product was found, and the other five were off by 0.8 eV on average (about 80%). These checks, and any counts of repeated searches, are from calculations in our DFT code, another code. The quickest 26 of 28 steps that were searched afresh in both codes had the same sort of outcome, though in one a search found only a part of the path. Their r²SCAN+rVV10 barriers and other energies differed by a mean 0.018 eV (under 2%), and by at most 0.05 eV but for two reaction energies (0.13 and 0.28 eV), whose searches probably found different products. The other 2 weren't compared. RPBE has no dispersion term, so can put a state that dispersion binds, as it does a large adsorbed molecule, far too high. The methods' agreement is therefore also counted without it."}], "members": [{"member": "HF", "note": "Its own record lists a doubt.", "r²SCAN+rVV10": 1.43, "HSE06-D3(BJ)": 1.67, "rev-vdW-DF2": 1.37, "RPBE": 1.56, "ωB97M-V on a cluster": 1.74}, {"member": "H₂O", "note": "Its own record lists a doubt. The first saddle only exchanges the acid's proton with one of the water's, which the step doesn't need. At the second the bond has already parted, and the water delivers the proton. ", "r²SCAN+rVV10": 1.27, "HSE06-D3(BJ)": 1.47, "rev-vdW-DF2": 1.25, "RPBE": 1.45}, {"member": "none", "note": "Its own record lists a doubt.", "r²SCAN+rVV10": 1.73, "HSE06-D3(BJ)": 1.92, "rev-vdW-DF2": 1.64, "RPBE": 1.74, "ωB97M-V on a cluster": 1.97}], "agreement": {"margin": 0.03, "all methods but RPBE and ωB97M-V on a cluster": {"on_each_member's_sign": {"agree": 3, "disagree": 0}, "on_each_pair's_order": {"agree": 3, "disagree": 0}}, "all methods": {"on_each_member's_sign": {"agree": 3, "disagree": 0}, "on_each_pair's_order": {"agree": 3, "disagree": 0}}, "HSE06-D3(BJ) against r²SCAN+rVV10": {"on_each_member's_sign": {"agree": 3, "disagree": 0}, "on_each_pair's_order": {"agree": 3, "disagree": 0}, "mean_difference": 0.21, "mean_absolute_difference_as_percent_of_the_mean_size": 14.2, "mean_absolute_difference_in_changes_between_members_as_percent_of_their_mean_size": 10.9}, "rev-vdW-DF2 against r²SCAN+rVV10": {"on_each_member's_sign": {"agree": 3, "disagree": 0}, "on_each_pair's_order": {"agree": 3, "disagree": 0}, "mean_difference": -0.0567, "mean_absolute_difference_as_percent_of_the_mean_size": 3.8, "mean_absolute_difference_in_changes_between_members_as_percent_of_their_mean_size": 15.2}, "RPBE against r²SCAN+rVV10": {"on_each_member's_sign": {"agree": 3, "disagree": 0}, "on_each_pair's_order": {"agree": 3, "disagree": 0}, "mean_difference": 0.107, "mean_absolute_difference_as_percent_of_the_mean_size": 7.2, "mean_absolute_difference_in_changes_between_members_as_percent_of_their_mean_size": 37.0}, "ωB97M-V on a cluster against r²SCAN+rVV10": {"on_each_member's_sign": {"agree": 2, "disagree": 0}, "on_each_pair's_order": {"agree": 1, "disagree": 0}, "mean_difference": 0.275, "mean_absolute_difference_as_percent_of_the_mean_size": 17.4, "mean_absolute_difference_in_changes_between_members_as_percent_of_their_mean_size": 23.3}}}, {"quantity": "the largest rise on the whole way from the reactants to the products, any desorption included, in eV", "methods_and_checks": [{"for": ["HF", "none"], "about": "Plane-wave PAW DFT on slabs in VASP 6.6.1, with no zero-point terms. A learned potential proposed the structures, r²SCAN+rVV10 converged them, and any other method is a single point on those. Where 17 saddles from the same search were set against experiments, mostly for small molecules on silicon and metals, r²SCAN+rVV10's energy from the gas was off by 0.38 eV on average (70% of their mean size), and too low in 16. Against seven measured activation energies of eliminations from silanes, halodisilanes and germanes in the gas, r²SCAN+rVV10 with zero-point terms was off by 0.18 eV on average (8%), and missed our mark on the changes between like reactions (0.28 eV off, or about 100% of their mean size). On those molecules ωB97M-V (7%) and CCSD(T) (5%) met our marks. The highest step of one atom's removal didn't predict the measured activation energies of eight whole etches of Si and SiO₂, and missed our mark. Three of those, all by halogens or their atoms, had a stage for which no path to a stable product was found, and the other five were off by 0.8 eV on average (about 80%). These checks, and any counts of repeated searches, are from calculations in our DFT code, another code. The quickest 26 of 28 steps that were searched afresh in both codes had the same sort of outcome, though in one a search found only a part of the path. Their r²SCAN+rVV10 barriers and other energies differed by a mean 0.018 eV (under 2%), and by at most 0.05 eV but for two reaction energies (0.13 and 0.28 eV), whose searches probably found different products. The other 2 weren't compared. RPBE has no dispersion term, so can put a state that dispersion binds, as it does a large adsorbed molecule, far too high. The methods' agreement is therefore also counted without it. A value “on a cluster” is a hybrid's on the slab, corrected to the named method on a cluster that is cut from it, and so isn't independent of that hybrid's."}, {"for": ["H₂O"], "about": "Plane-wave PAW DFT on slabs in VASP 6.6.1, with no zero-point terms. A learned potential proposed the structures, r²SCAN+rVV10 converged them, and any other method is a single point on those. Where 17 saddles from the same search were set against experiments, mostly for small molecules on silicon and metals, r²SCAN+rVV10's energy from the gas was off by 0.38 eV on average (70% of their mean size), and too low in 16. Against seven measured activation energies of eliminations from silanes, halodisilanes and germanes in the gas, r²SCAN+rVV10 with zero-point terms was off by 0.18 eV on average (8%), and missed our mark on the changes between like reactions (0.28 eV off, or about 100% of their mean size). On those molecules ωB97M-V (7%) and CCSD(T) (5%) met our marks. The highest step of one atom's removal didn't predict the measured activation energies of eight whole etches of Si and SiO₂, and missed our mark. Three of those, all by halogens or their atoms, had a stage for which no path to a stable product was found, and the other five were off by 0.8 eV on average (about 80%). These checks, and any counts of repeated searches, are from calculations in our DFT code, another code. The quickest 26 of 28 steps that were searched afresh in both codes had the same sort of outcome, though in one a search found only a part of the path. Their r²SCAN+rVV10 barriers and other energies differed by a mean 0.018 eV (under 2%), and by at most 0.05 eV but for two reaction energies (0.13 and 0.28 eV), whose searches probably found different products. The other 2 weren't compared. RPBE has no dispersion term, so can put a state that dispersion binds, as it does a large adsorbed molecule, far too high. The methods' agreement is therefore also counted without it."}], "members": [{"member": "HF", "note": "Its own record lists a doubt.", "r²SCAN+rVV10": 1.43, "HSE06-D3(BJ)": 1.67, "rev-vdW-DF2": 1.37, "RPBE": 1.56, "ωB97M-V on a cluster": 1.74}, {"member": "H₂O", "note": "Its own record lists a doubt. The first saddle only exchanges the acid's proton with one of the water's, which the step doesn't need. At the second the bond has already parted, and the water delivers the proton. ", "r²SCAN+rVV10": 1.27, "HSE06-D3(BJ)": 1.47, "rev-vdW-DF2": 1.25, "RPBE": 1.45}, {"member": "none", "note": "Its own record lists a doubt.", "r²SCAN+rVV10": 1.73, "HSE06-D3(BJ)": 1.92, "rev-vdW-DF2": 1.64, "RPBE": 1.74, "ωB97M-V on a cluster": 1.97}], "agreement": {"margin": 0.03, "all methods but RPBE and ωB97M-V on a cluster": {"on_each_member's_sign": {"agree": 3, "disagree": 0}, "on_each_pair's_order": {"agree": 3, "disagree": 0}}, "all methods": {"on_each_member's_sign": {"agree": 3, "disagree": 0}, "on_each_pair's_order": {"agree": 3, "disagree": 0}}, "HSE06-D3(BJ) against r²SCAN+rVV10": {"on_each_member's_sign": {"agree": 3, "disagree": 0}, "on_each_pair's_order": {"agree": 3, "disagree": 0}, "mean_difference": 0.21, "mean_absolute_difference_as_percent_of_the_mean_size": 14.2, "mean_absolute_difference_in_changes_between_members_as_percent_of_their_mean_size": 10.9}, "rev-vdW-DF2 against r²SCAN+rVV10": {"on_each_member's_sign": {"agree": 3, "disagree": 0}, "on_each_pair's_order": {"agree": 3, "disagree": 0}, "mean_difference": -0.0567, "mean_absolute_difference_as_percent_of_the_mean_size": 3.8, "mean_absolute_difference_in_changes_between_members_as_percent_of_their_mean_size": 15.2}, "RPBE against r²SCAN+rVV10": {"on_each_member's_sign": {"agree": 3, "disagree": 0}, "on_each_pair's_order": {"agree": 3, "disagree": 0}, "mean_difference": 0.107, "mean_absolute_difference_as_percent_of_the_mean_size": 7.2, "mean_absolute_difference_in_changes_between_members_as_percent_of_their_mean_size": 37.0}, "ωB97M-V on a cluster against r²SCAN+rVV10": {"on_each_member's_sign": {"agree": 2, "disagree": 0}, "on_each_pair's_order": {"agree": 1, "disagree": 0}, "mean_difference": 0.275, "mean_absolute_difference_as_percent_of_the_mean_size": 17.4, "mean_absolute_difference_in_changes_between_members_as_percent_of_their_mean_size": 23.3}}}, {"quantity": "the saddle's energy from the gas, in eV", "methods_and_checks": [{"for": ["HF", "none"], "about": "Plane-wave PAW DFT on slabs in VASP 6.6.1, with no zero-point terms. A learned potential proposed the structures, r²SCAN+rVV10 converged them, and any other method is a single point on those. Where 17 saddles from the same search were set against experiments, mostly for small molecules on silicon and metals, r²SCAN+rVV10's energy from the gas was off by 0.38 eV on average (70% of their mean size), and too low in 16. Against seven measured activation energies of eliminations from silanes, halodisilanes and germanes in the gas, r²SCAN+rVV10 with zero-point terms was off by 0.18 eV on average (8%), and missed our mark on the changes between like reactions (0.28 eV off, or about 100% of their mean size). On those molecules ωB97M-V (7%) and CCSD(T) (5%) met our marks. The highest step of one atom's removal didn't predict the measured activation energies of eight whole etches of Si and SiO₂, and missed our mark. Three of those, all by halogens or their atoms, had a stage for which no path to a stable product was found, and the other five were off by 0.8 eV on average (about 80%). These checks, and any counts of repeated searches, are from calculations in our DFT code, another code. The quickest 26 of 28 steps that were searched afresh in both codes had the same sort of outcome, though in one a search found only a part of the path. Their r²SCAN+rVV10 barriers and other energies differed by a mean 0.018 eV (under 2%), and by at most 0.05 eV but for two reaction energies (0.13 and 0.28 eV), whose searches probably found different products. The other 2 weren't compared. RPBE has no dispersion term, so can put a state that dispersion binds, as it does a large adsorbed molecule, far too high. The methods' agreement is therefore also counted without it. A value “on a cluster” is a hybrid's on the slab, corrected to the named method on a cluster that is cut from it, and so isn't independent of that hybrid's."}, {"for": ["H₂O"], "about": "Plane-wave PAW DFT on slabs in VASP 6.6.1, with no zero-point terms. A learned potential proposed the structures, r²SCAN+rVV10 converged them, and any other method is a single point on those. Where 17 saddles from the same search were set against experiments, mostly for small molecules on silicon and metals, r²SCAN+rVV10's energy from the gas was off by 0.38 eV on average (70% of their mean size), and too low in 16. Against seven measured activation energies of eliminations from silanes, halodisilanes and germanes in the gas, r²SCAN+rVV10 with zero-point terms was off by 0.18 eV on average (8%), and missed our mark on the changes between like reactions (0.28 eV off, or about 100% of their mean size). On those molecules ωB97M-V (7%) and CCSD(T) (5%) met our marks. The highest step of one atom's removal didn't predict the measured activation energies of eight whole etches of Si and SiO₂, and missed our mark. Three of those, all by halogens or their atoms, had a stage for which no path to a stable product was found, and the other five were off by 0.8 eV on average (about 80%). These checks, and any counts of repeated searches, are from calculations in our DFT code, another code. The quickest 26 of 28 steps that were searched afresh in both codes had the same sort of outcome, though in one a search found only a part of the path. Their r²SCAN+rVV10 barriers and other energies differed by a mean 0.018 eV (under 2%), and by at most 0.05 eV but for two reaction energies (0.13 and 0.28 eV), whose searches probably found different products. The other 2 weren't compared. RPBE has no dispersion term, so can put a state that dispersion binds, as it does a large adsorbed molecule, far too high. The methods' agreement is therefore also counted without it."}], "members": [{"member": "HF", "note": "Its own record lists a doubt.", "r²SCAN+rVV10": 0.0, "HSE06-D3(BJ)": 0.37, "rev-vdW-DF2": 0.03, "RPBE": 0.9, "ωB97M-V on a cluster": 0.45}, {"member": "H₂O", "note": "Its own record lists a doubt. The first saddle only exchanges the acid's proton with one of the water's, which the step doesn't need. At the second the bond has already parted, and the water delivers the proton. ", "r²SCAN+rVV10": -0.18, "HSE06-D3(BJ)": 0.15, "rev-vdW-DF2": -0.11, "RPBE": 0.83}, {"member": "none", "note": "Its own record lists a doubt.", "r²SCAN+rVV10": 1.03, "HSE06-D3(BJ)": 1.28, "rev-vdW-DF2": 0.98, "RPBE": 1.4, "ωB97M-V on a cluster": 1.31}], "agreement": {"margin": 0.03, "all methods but RPBE and ωB97M-V on a cluster": {"on_each_member's_sign": {"agree": 1, "disagree": 1, "too_close_to_tell": 1}, "on_each_pair's_order": {"agree": 3, "disagree": 0}}, "all methods": {"on_each_member's_sign": {"agree": 1, "disagree": 1, "too_close_to_tell": 1}, "on_each_pair's_order": {"agree": 3, "disagree": 0}}, "HSE06-D3(BJ) against r²SCAN+rVV10": {"on_each_member's_sign": {"agree": 1, "disagree": 1, "too_close_to_tell": 1}, "on_each_pair's_order": {"agree": 3, "disagree": 0}, "mean_difference": 0.317, "mean_absolute_difference_as_percent_of_the_mean_size": 78.5, "mean_absolute_difference_in_changes_between_members_as_percent_of_their_mean_size": 9.9}, "rev-vdW-DF2 against r²SCAN+rVV10": {"on_each_member's_sign": {"agree": 2, "disagree": 0, "too_close_to_tell": 1}, "on_each_pair's_order": {"agree": 3, "disagree": 0}, "mean_difference": 0.0167, "mean_absolute_difference_as_percent_of_the_mean_size": 12.4, "mean_absolute_difference_in_changes_between_members_as_percent_of_their_mean_size": 9.9}, "RPBE against r²SCAN+rVV10": {"on_each_member's_sign": {"agree": 1, "disagree": 1, "too_close_to_tell": 1}, "on_each_pair's_order": {"agree": 3, "disagree": 0}, "mean_difference": 0.76, "mean_absolute_difference_as_percent_of_the_mean_size": 188.4, "mean_absolute_difference_in_changes_between_members_as_percent_of_their_mean_size": 52.9}, "ωB97M-V on a cluster against r²SCAN+rVV10": {"on_each_member's_sign": {"agree": 1, "disagree": 0, "too_close_to_tell": 1}, "on_each_pair's_order": {"agree": 1, "disagree": 0}, "mean_difference": 0.365, "mean_absolute_difference_as_percent_of_the_mean_size": 70.9, "mean_absolute_difference_in_changes_between_members_as_percent_of_their_mean_size": 16.5}}}, {"quantity": "the adsorption energy, in eV", "methods_and_checks": [{"for": ["HF", "none"], "about": "Plane-wave PAW DFT on slabs in VASP 6.6.1, with no zero-point terms. A learned potential proposed the structures, r²SCAN+rVV10 converged them, and any other method is a single point on those. Where 17 saddles from the same search were set against experiments, mostly for small molecules on silicon and metals, r²SCAN+rVV10's energy from the gas was off by 0.38 eV on average (70% of their mean size), and too low in 16. Against seven measured activation energies of eliminations from silanes, halodisilanes and germanes in the gas, r²SCAN+rVV10 with zero-point terms was off by 0.18 eV on average (8%), and missed our mark on the changes between like reactions (0.28 eV off, or about 100% of their mean size). On those molecules ωB97M-V (7%) and CCSD(T) (5%) met our marks. The highest step of one atom's removal didn't predict the measured activation energies of eight whole etches of Si and SiO₂, and missed our mark. Three of those, all by halogens or their atoms, had a stage for which no path to a stable product was found, and the other five were off by 0.8 eV on average (about 80%). These checks, and any counts of repeated searches, are from calculations in our DFT code, another code. The quickest 26 of 28 steps that were searched afresh in both codes had the same sort of outcome, though in one a search found only a part of the path. Their r²SCAN+rVV10 barriers and other energies differed by a mean 0.018 eV (under 2%), and by at most 0.05 eV but for two reaction energies (0.13 and 0.28 eV), whose searches probably found different products. The other 2 weren't compared. RPBE has no dispersion term, so can put a state that dispersion binds, as it does a large adsorbed molecule, far too high. The methods' agreement is therefore also counted without it. A value “on a cluster” is a hybrid's on the slab, corrected to the named method on a cluster that is cut from it, and so isn't independent of that hybrid's."}, {"for": ["H₂O"], "about": "Plane-wave PAW DFT on slabs in VASP 6.6.1, with no zero-point terms. A learned potential proposed the structures, r²SCAN+rVV10 converged them, and any other method is a single point on those. Where 17 saddles from the same search were set against experiments, mostly for small molecules on silicon and metals, r²SCAN+rVV10's energy from the gas was off by 0.38 eV on average (70% of their mean size), and too low in 16. Against seven measured activation energies of eliminations from silanes, halodisilanes and germanes in the gas, r²SCAN+rVV10 with zero-point terms was off by 0.18 eV on average (8%), and missed our mark on the changes between like reactions (0.28 eV off, or about 100% of their mean size). On those molecules ωB97M-V (7%) and CCSD(T) (5%) met our marks. The highest step of one atom's removal didn't predict the measured activation energies of eight whole etches of Si and SiO₂, and missed our mark. Three of those, all by halogens or their atoms, had a stage for which no path to a stable product was found, and the other five were off by 0.8 eV on average (about 80%). These checks, and any counts of repeated searches, are from calculations in our DFT code, another code. The quickest 26 of 28 steps that were searched afresh in both codes had the same sort of outcome, though in one a search found only a part of the path. Their r²SCAN+rVV10 barriers and other energies differed by a mean 0.018 eV (under 2%), and by at most 0.05 eV but for two reaction energies (0.13 and 0.28 eV), whose searches probably found different products. The other 2 weren't compared. RPBE has no dispersion term, so can put a state that dispersion binds, as it does a large adsorbed molecule, far too high. The methods' agreement is therefore also counted without it."}], "members": [{"member": "HF", "note": "Its own record lists a doubt.", "r²SCAN+rVV10": -1.43, "HSE06-D3(BJ)": -1.29, "rev-vdW-DF2": -1.34, "RPBE": -0.66, "ωB97M-V on a cluster": -1.29}, {"member": "H₂O", "note": "Its own record lists a doubt.", "r²SCAN+rVV10": -1.45, "HSE06-D3(BJ)": -1.32, "rev-vdW-DF2": -1.36, "RPBE": -0.62}, {"member": "none", "note": "Its own record lists a doubt.", "r²SCAN+rVV10": -0.7, "HSE06-D3(BJ)": -0.64, "rev-vdW-DF2": -0.66, "RPBE": -0.35, "ωB97M-V on a cluster": -0.66}], "agreement": {"margin": 0.03, "all methods but RPBE and ωB97M-V on a cluster": {"on_each_member's_sign": {"agree": 3, "disagree": 0}, "on_each_pair's_order": {"agree": 2, "disagree": 0, "too_close_to_tell": 1}}, "all methods": {"on_each_member's_sign": {"agree": 3, "disagree": 0}, "on_each_pair's_order": {"agree": 2, "disagree": 0, "too_close_to_tell": 1}}, "HSE06-D3(BJ) against r²SCAN+rVV10": {"on_each_member's_sign": {"agree": 3, "disagree": 0}, "on_each_pair's_order": {"agree": 2, "disagree": 0, "too_close_to_tell": 1}, "mean_difference": 0.11, "mean_absolute_difference_as_percent_of_the_mean_size": 9.2, "mean_absolute_difference_in_changes_between_members_as_percent_of_their_mean_size": 10.7}, "rev-vdW-DF2 against r²SCAN+rVV10": {"on_each_member's_sign": {"agree": 3, "disagree": 0}, "on_each_pair's_order": {"agree": 2, "disagree": 0, "too_close_to_tell": 1}, "mean_difference": 0.0733, "mean_absolute_difference_as_percent_of_the_mean_size": 6.1, "mean_absolute_difference_in_changes_between_members_as_percent_of_their_mean_size": 6.7}, "RPBE against r²SCAN+rVV10": {"on_each_member's_sign": {"agree": 3, "disagree": 0}, "on_each_pair's_order": {"agree": 2, "disagree": 0, "too_close_to_tell": 1}, "mean_difference": 0.65, "mean_absolute_difference_as_percent_of_the_mean_size": 54.5, "mean_absolute_difference_in_changes_between_members_as_percent_of_their_mean_size": 64.0}, "ωB97M-V on a cluster against r²SCAN+rVV10": {"on_each_member's_sign": {"agree": 2, "disagree": 0}, "on_each_pair's_order": {"agree": 1, "disagree": 0}, "mean_difference": 0.09, "mean_absolute_difference_as_percent_of_the_mean_size": 8.5, "mean_absolute_difference_in_changes_between_members_as_percent_of_their_mean_size": 13.7}}}, {"quantity": "the reaction energy, in eV", "methods_and_checks": [{"for": ["HF", "none"], "about": "Plane-wave PAW DFT on slabs in VASP 6.6.1, with no zero-point terms. A learned potential proposed the structures, r²SCAN+rVV10 converged them, and any other method is a single point on those. Where 17 saddles from the same search were set against experiments, mostly for small molecules on silicon and metals, r²SCAN+rVV10's energy from the gas was off by 0.38 eV on average (70% of their mean size), and too low in 16. Against seven measured activation energies of eliminations from silanes, halodisilanes and germanes in the gas, r²SCAN+rVV10 with zero-point terms was off by 0.18 eV on average (8%), and missed our mark on the changes between like reactions (0.28 eV off, or about 100% of their mean size). On those molecules ωB97M-V (7%) and CCSD(T) (5%) met our marks. The highest step of one atom's removal didn't predict the measured activation energies of eight whole etches of Si and SiO₂, and missed our mark. Three of those, all by halogens or their atoms, had a stage for which no path to a stable product was found, and the other five were off by 0.8 eV on average (about 80%). These checks, and any counts of repeated searches, are from calculations in our DFT code, another code. The quickest 26 of 28 steps that were searched afresh in both codes had the same sort of outcome, though in one a search found only a part of the path. Their r²SCAN+rVV10 barriers and other energies differed by a mean 0.018 eV (under 2%), and by at most 0.05 eV but for two reaction energies (0.13 and 0.28 eV), whose searches probably found different products. The other 2 weren't compared. RPBE has no dispersion term, so can put a state that dispersion binds, as it does a large adsorbed molecule, far too high. The methods' agreement is therefore also counted without it. A value “on a cluster” is a hybrid's on the slab, corrected to the named method on a cluster that is cut from it, and so isn't independent of that hybrid's. A relay comes back unchanged, so it can't change this energy. Any differences here only show which forms of the surface and the product each case's search found."}, {"for": ["H₂O"], "about": "Plane-wave PAW DFT on slabs in VASP 6.6.1, with no zero-point terms. A learned potential proposed the structures, r²SCAN+rVV10 converged them, and any other method is a single point on those. Where 17 saddles from the same search were set against experiments, mostly for small molecules on silicon and metals, r²SCAN+rVV10's energy from the gas was off by 0.38 eV on average (70% of their mean size), and too low in 16. Against seven measured activation energies of eliminations from silanes, halodisilanes and germanes in the gas, r²SCAN+rVV10 with zero-point terms was off by 0.18 eV on average (8%), and missed our mark on the changes between like reactions (0.28 eV off, or about 100% of their mean size). On those molecules ωB97M-V (7%) and CCSD(T) (5%) met our marks. The highest step of one atom's removal didn't predict the measured activation energies of eight whole etches of Si and SiO₂, and missed our mark. Three of those, all by halogens or their atoms, had a stage for which no path to a stable product was found, and the other five were off by 0.8 eV on average (about 80%). These checks, and any counts of repeated searches, are from calculations in our DFT code, another code. The quickest 26 of 28 steps that were searched afresh in both codes had the same sort of outcome, though in one a search found only a part of the path. Their r²SCAN+rVV10 barriers and other energies differed by a mean 0.018 eV (under 2%), and by at most 0.05 eV but for two reaction energies (0.13 and 0.28 eV), whose searches probably found different products. The other 2 weren't compared. RPBE has no dispersion term, so can put a state that dispersion binds, as it does a large adsorbed molecule, far too high. The methods' agreement is therefore also counted without it. A relay comes back unchanged, so it can't change this energy. Any differences here only show which forms of the surface and the product each case's search found."}], "members": [{"member": "HF", "note": "Its own record lists a doubt. It's to the lowest product found, which is at another bond or site than the path. The path's own is -0.74 eV in r²SCAN+rVV10.", "r²SCAN+rVV10": -0.9, "HSE06-D3(BJ)": -0.68, "rev-vdW-DF2": -0.77, "RPBE": -0.36}, {"member": "H₂O", "note": "Its own record lists a doubt.", "r²SCAN+rVV10": -0.9, "HSE06-D3(BJ)": -0.68, "rev-vdW-DF2": -0.76, "RPBE": -0.36}, {"member": "none", "note": "Its own record lists a doubt. It's to the lowest product found, which is at another bond or site than the path. The path's own is -0.74 eV in r²SCAN+rVV10.", "r²SCAN+rVV10": -0.9, "HSE06-D3(BJ)": -0.68, "rev-vdW-DF2": -0.77, "RPBE": -0.36}], "agreement": {"margin": 0.03, "all methods but RPBE": {"on_each_member's_sign": {"agree": 3, "disagree": 0}, "on_each_pair's_order": {"agree": 0, "disagree": 0, "too_close_to_tell": 3}}, "all methods": {"on_each_member's_sign": {"agree": 3, "disagree": 0}, "on_each_pair's_order": {"agree": 0, "disagree": 0, "too_close_to_tell": 3}}, "HSE06-D3(BJ) against r²SCAN+rVV10": {"on_each_member's_sign": {"agree": 3, "disagree": 0}, "on_each_pair's_order": {"agree": 0, "disagree": 0, "too_close_to_tell": 3}, "mean_difference": 0.22, "mean_absolute_difference_as_percent_of_the_mean_size": 24.4, "mean_absolute_difference_in_changes_between_members_as_percent_of_their_mean_size": null}, "rev-vdW-DF2 against r²SCAN+rVV10": {"on_each_member's_sign": {"agree": 3, "disagree": 0}, "on_each_pair's_order": {"agree": 0, "disagree": 0, "too_close_to_tell": 3}, "mean_difference": 0.133, "mean_absolute_difference_as_percent_of_the_mean_size": 14.8, "mean_absolute_difference_in_changes_between_members_as_percent_of_their_mean_size": null}, "RPBE against r²SCAN+rVV10": {"on_each_member's_sign": {"agree": 3, "disagree": 0}, "on_each_pair's_order": {"agree": 0, "disagree": 0, "too_close_to_tell": 3}, "mean_difference": 0.54, "mean_absolute_difference_as_percent_of_the_mean_size": 60.0, "mean_absolute_difference_in_changes_between_members_as_percent_of_their_mean_size": null}}}]}